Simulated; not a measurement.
{"title": "On GaF₃(01-12) with one added GaF₃ unit, one Ga atom takes 2 Br in exchange for the surface's halide", "sort": "ligand exchange", "process": "A model of a step in thermal atomic layer etching. Materials and reagents are varied systematically, so this pair needn't be a known or workable etch.", "surface": "GaF₃(01-12) with one added GaF₃ unit. The reacting atom is the added Ga. It starts with 6 F as neighbours, of which 1 F is terminal.", "notation": "Each energy is that of its equation's right side less the left, so it's negative where energy is released. What isn't in square brackets is a gas.", "series": [{"series": "On fluorides and fluorinated surfaces, a metal atom takes 2 Br in exchange for the surface's halide", "what_changes": "the surface", "here": "GaF₃(01-12) with one added GaF₃ unit"}, {"series": "On surfaces of GaF₃, a metal atom takes 2 Br in exchange for the surface's halide", "what_changes": "the face or the site", "here": "GaF₃(01-12) with one added GaF₃ unit"}, {"series": "On GaF₃(01-12) with one added GaF₃ unit, one Ga atom takes 2 of an anionic ligand in exchange for the surface's halide", "what_changes": "the ligand", "here": "Br"}, {"series": "On GaF₃(01-12) with one added GaF₃ unit, one Ga atom takes one Br after another", "what_changes": "their number", "here": 2}], "method": {"slab": "The slab was cut from the crystal, at r²SCAN+rVV10's lattice, as a stoichiometric and nonpolar one whose ending the learned potential PET-MAD chose. Both its sides were relaxed in r²SCAN+rVV10 before its lowest atoms were held. One formula unit was then put on top, in the lowest place that the potential found, as a model of a rough surface. For this record DFT relaxed all but the 56 held atoms of the slab's 196 (Ga₄₉F₁₄₇), in a periodic cell of 14.21 by 14.21 Å at 86° (2.01 nm²) that is 32.5 Å high.", "dft": "Plane-wave PAW DFT in our DFT code, with a cutoff of 570 eV (around which the plane waves fade out), the Γ point alone, Gaussian smearing of 0.02 eV and a dipole correction. Each gas is one molecule in a box, at the same cutoff. Structures were converged on r²SCAN+rVV10's own forces, to 0.03 eV/Å unless a doubt says otherwise, by our optimiser, in which a learned potential only chooses the next point. Each energy is then a single point with a search for lower electronic states, magnetic ones included. The values in HSE06-D3(BJ), rev-vdW-DF2, RPBE and ωB97M-V are such single points on r²SCAN+rVV10's structures, and not those methods' own minima or saddles. RPBE has no dispersion term, so can put a state that dispersion binds, as it does a large adsorbed molecule, far too high.", "search": "Each changed surface was searched with the potential PET-MAD-S 1.6, learned from r²SCAN without spin, with D3(BJ) added, in 144 to 480 relaxations from random starts, short hot dynamics, ligands placed anew and hops of anions. Only forms in which every ligand is whole and bonded to the reacting atom, and no other metal atom has moved by over 1.6 Å, were counted. Those counts include a deeper search, from new starts and with more moves of anions, for the surface with 2 Br on its Ga atom and 2 F fewer and the surface without its Ga atom and 3 F. The vacancy was also searched without the limit on moves, which gained 0.1 eV at most. Molecules' shapes and spins were searched with the learned potential OrbMol-v2. DFT relaxed the lowest one or few of each, and its own lowest is given. A lower form may exist.", "crystal": "The bulk crystal is GaF₃ in the space group R-3c, relaxed in r²SCAN+rVV10, with a 5×5×5 mesh of k-points."}, "known_errors": ["This sort missed our check against the temperatures at which chlorosilanes and TiCl₄ begin to etch fluoride powders, which tests only an order. Over 17 cases, the energy of an atom's whole removal from one flat face in r²SCAN+rVV10 put 28 of 38 like pairs (74%) in the measured order, where the mark was 75% and chance gives 50%. Those cases rest on seven slabs, and no other ligand or sort of surface was tested.", "A search with twice the effort and another seed led DFT to a form of one of the changed surfaces over 0.1 eV lower in 11 of 46 repeated cases (by up to 1.33 eV). Those repeats were made without any deeper search. On halides, slabs with 1.5 to 2.1 times the atoms changed 12 cases' energies by 0.076 eV on average (2.1% of their mean size), and by at most 0.22. VASP, on the same structures and where it found the same total moments, changed 26 cases' energies by 0.035 eV on average (1.3% of their mean size), and by at most 0.18. A finer k-mesh changed 24 cases' energies by 0.007 eV on average (0.2% of their mean size), and by at most 0.08.", "With two or more ligands on the atom, one search alone can miss a far lower form. ", "Molecules and crystals passed our check of the changes between like cases, against measured or tabulated enthalpies, which include the vibrations that these energies lack. r²SCAN+rVV10's mean errors, with their shares of the enthalpies' mean size, were 0.17 eV (5%) for 19 sublimations of halides, 0.10 eV (9%) for 13 gaseous dimers and adducts, 0.31 eV (33%) for 9 gas reactions that each exchange two to four F for Cl (half of it from InF₃ alone) and 0.33 eV (35%) for 4 reactions that form gaseous acetylacetonates. In the first two groups its values mostly lie above the enthalpies. On r²SCAN+rVV10's structures the four shares were 4, 8, 50 and 52% in HSE06-D3(BJ); 11, 10, 39 and 46% in rev-vdW-DF2; 43, 42, 41 and 53% in RPBE; 4, 5, 35 and 24% in ωB97M-V.", "Energies are electronic ones, extrapolated to no smearing, with no zero-point, thermal or entropy terms and no spin–orbit coupling. They hold for this slab and coverage, and the slab's size wasn't varied for this case.", "These are differences between minima. No barrier was calculated, nor any decomposition of the ligands, and each gas is the one written molecule, though some would condense or form larger ones."], "values": [{"quantity": "energy to take up the last ligand from its acid", "definition": "[the surface with 1 Br on its Ga atom and 1 F fewer] + HBr → [the surface with 2 Br on its Ga atom and 2 F fewer] + HF", "eV": {"r²SCAN+rVV10": -0.28, "HSE06-D3(BJ)": -0.45, "rev-vdW-DF2": -0.37, "RPBE": -0.2, "ωB97M-V": -0.3}, "agreement": "The 4 methods with dispersion agree on the sign, and span 0.17 eV, or 61% of r²SCAN+rVV10's value. RPBE, without dispersion, has the same sign as r²SCAN+rVV10."}, {"quantity": "energy for the atom to leave with its ligands", "definition": "[the surface with 2 Br on its Ga atom and 2 F fewer] → [the surface without its Ga atom and 3 F] + GaFBr₂", "eV": {"r²SCAN+rVV10": 2.62, "HSE06-D3(BJ)": 2.27, "rev-vdW-DF2": 1.94, "RPBE": 0.57, "ωB97M-V": 2.49}, "agreement": "The 4 methods with dispersion agree on the sign, and span 0.68 eV, or 26% of r²SCAN+rVV10's value. RPBE, without dispersion, has the same sign as r²SCAN+rVV10."}, {"quantity": "energy for the atom to leave as its plain halide", "definition": "[the starting surface] → [the surface without its Ga atom and 3 F] + GaF₃", "eV": {"r²SCAN+rVV10": 3.0, "HSE06-D3(BJ)": 2.49, "rev-vdW-DF2": 2.16, "RPBE": 0.95, "ωB97M-V": 2.8}, "agreement": "The 4 methods with dispersion agree on the sign, and span 0.84 eV, or 28% of r²SCAN+rVV10's value. RPBE, without dispersion, has the same sign as r²SCAN+rVV10."}, {"quantity": "energy of the whole removal from this site", "definition": "[the starting surface] + 2 HBr → [the surface without its Ga atom and 3 F] + GaFBr₂ + 2 HF", "eV": {"r²SCAN+rVV10": 1.91, "HSE06-D3(BJ)": 1.25, "rev-vdW-DF2": 1.1, "RPBE": -0.11, "ωB97M-V": 1.7}, "agreement": "The 4 methods with dispersion agree on the sign, and span 0.81 eV, or 42% of r²SCAN+rVV10's value. RPBE, without dispersion, has the opposite sign to r²SCAN+rVV10."}, {"quantity": "energy of the whole removal from the bulk crystal", "definition": "[one Ga atom's share of the bulk crystal] + 2 HBr → GaFBr₂ + 2 HF", "eV": {"r²SCAN+rVV10": 1.84, "HSE06-D3(BJ)": 1.3, "rev-vdW-DF2": 1.16, "RPBE": 0.09, "ωB97M-V": 1.66}, "agreement": "The 4 methods with dispersion agree on the sign, and span 0.68 eV, or 37% of r²SCAN+rVV10's value. RPBE, without dispersion, has the same sign as r²SCAN+rVV10."}, {"quantity": "dimerisation energy of the product", "definition": "2 GaFBr₂ → (GaFBr₂)₂", "eV": {"r²SCAN+rVV10": -1.71, "HSE06-D3(BJ)": -1.55, "rev-vdW-DF2": -1.37, "RPBE": -0.95, "ωB97M-V": -1.64}, "agreement": "The 4 methods with dispersion agree on the sign, and span 0.34 eV, or 20% of r²SCAN+rVV10's value. RPBE, without dispersion, has the same sign as r²SCAN+rVV10."}, {"quantity": "energy to take up the last ligand from another reagent", "definition": "[the surface with 1 Br on its Ga atom and 1 F fewer] + SiBr₄ → [the surface with 2 Br on its Ga atom and 2 F fewer] + SiFBr₃", "eV": {"r²SCAN+rVV10": -0.83, "HSE06-D3(BJ)": -0.85, "rev-vdW-DF2": -0.85, "RPBE": -0.66, "ωB97M-V": -0.83}, "agreement": "The 4 methods with dispersion agree on the sign, and span 0.02 eV, or 2% of r²SCAN+rVV10's value. RPBE, without dispersion, has the same sign as r²SCAN+rVV10."}, {"quantity": "energy of the whole removal from this site by that reagent", "definition": "[the starting surface] + 2 SiBr₄ → [the surface without its Ga atom and 3 F] + GaFBr₂ + 2 SiFBr₃", "eV": {"r²SCAN+rVV10": 0.82, "HSE06-D3(BJ)": 0.45, "rev-vdW-DF2": 0.14, "RPBE": -1.02, "ωB97M-V": 0.63}, "agreement": "The 4 methods with dispersion agree on the sign, and span 0.68 eV, or 83% of r²SCAN+rVV10's value. RPBE, without dispersion, has the opposite sign to r²SCAN+rVV10."}], "notes": ["In the search for the surface with 2 Br on its Ga atom and 2 F fewer, the learned potential met a form 0.13 eV below its own lowest, in which a ligand was no longer bonded to the reacting atom, and which DFT didn't calculate. That form was passed over, so the state may be metastable."], "states": {"about": "All of these are r²SCAN+rVV10's, unless a key names another method. An atom's number is its place in the cell, and a bonded neighbour is any atom within about 1.3 times the sum of the covalent radii. A slab's gap and edges are those of the whole thin slab at its k-points, surface states and underside included, so they aren't the material's own. Where a molecule has no bound empty level, its LUMO is a state of its box. The dipole is the whole cell's, and is positive where its positive end is on top. Numbers differ from state to state. Positions are those of the reacting atom, its ligands and their bonded neighbours, or of the atoms around a vacancy, with the vacuum along +z.", "each": [{"state": "the starting surface", "formula": "Ga₄₉F₁₄₇", "bonded_neighbours_Å": {"Ga193": "F195 1.72, F194 1.91, F196 1.93, F177 1.97, F184 1.98, F172 2.29"}, "bonds_that_tie_it_to_the_surface_Å": {"Ga193": [1.91, 1.93, 1.97, 1.98, 2.29]}, "bader_charges_e": {"Ga193": 2.18}, "gap_eV": {"r²SCAN+rVV10": 4.47, "HSE06-D3(BJ)": 6.02}, "band_edges_from_the_vacuum_eV": {"r²SCAN+rVV10": {"highest_filled": -10.18, "lowest_empty": -5.71}, "HSE06-D3(BJ)": {"highest_filled": -11.37, "lowest_empty": -5.35}}, "dipole_e_Å": 0.08, "positions_Å": "F172 0.56 9.53 14.96; F177 -1.67 8.30 16.71; F184 1.10 10.98 16.79; Ga193 -0.15 9.48 17.13; F194 -1.40 10.79 16.54; F195 -0.20 9.50 18.85; F196 1.08 8.05 16.71"}, {"state": "the surface with 1 Br on its Ga atom and 1 F fewer", "formula": "Ga₄₉BrF₁₄₆", "other_starts_relaxed_by_dft_lie_higher_by_eV": [0.0, 0.13, 0.13], "bonded_neighbours_Å": {"Ga192": "F193 1.92, F195 1.94, F177 1.99, F194 2.00, Br196 2.23"}, "bonds_that_tie_it_to_the_surface_Å": {"Ga192": [1.92, 1.94, 1.99, 2.0]}, "ligands'_bonds_to_metal_atoms_Å": ["Br: Br196–Ga192 2.23"], "rise_from_its_starting_place_Å": 0.1, "bader_charges_e": {"Ga192": 1.96, "Br196": -0.44}, "gap_eV": {"r²SCAN+rVV10": 2.89, "HSE06-D3(BJ)": 3.83}, "dipole_e_Å": 0.39}, {"state": "the surface with 2 Br on its Ga atom and 2 F fewer", "formula": "Ga₄₉Br₂F₁₄₅", "other_starts_relaxed_by_dft_lie_higher_by_eV": [0.15, 0.16, 0.2], "bonded_neighbours_Å": {"Ga192": "F193 1.90, F177 2.03, F194 2.03, Br195 2.24, Br196 2.46"}, "bonds_that_tie_it_to_the_surface_Å": {"Ga192": [1.9, 2.03, 2.03]}, "ligands'_bonds_to_metal_atoms_Å": ["Br: Br195–Ga192 2.24", "Br: Br196–Ga44 2.46, Br196–Ga192 2.46"], "rise_from_its_starting_place_Å": 0.28, "bader_charges_e": {"Ga192": 1.81, "Br195": -0.45, "Br196": -0.4, "sum over the ligands": -0.84}, "gap_eV": {"r²SCAN+rVV10": 2.91, "HSE06-D3(BJ)": 3.84}, "band_edges_from_the_vacuum_eV": {"r²SCAN+rVV10": {"highest_filled": -8.22, "lowest_empty": -5.32}, "HSE06-D3(BJ)": {"highest_filled": -8.79, "lowest_empty": -4.95}}, "dipole_e_Å": 0.52, "positions_Å": "Ga44 1.26 7.67 14.86; F177 -1.77 8.39 16.76; Ga192 -0.33 9.66 17.42; F193 -1.50 10.87 16.56; F194 0.98 11.09 16.82; Br195 -0.71 10.01 19.60; Br196 1.36 7.88 17.31"}, {"state": "HBr", "formula": "HBr", "bonded_neighbours_Å": {"H1": "Br2 1.42"}, "bader_charges_e": {"H1": 0.13, "Br2": -0.13}}, {"state": "HF", "formula": "HF", "bonded_neighbours_Å": {"H1": "F2 0.92"}, "bader_charges_e": {"H1": 0.72, "F2": -0.72}}, {"state": "the surface without its Ga atom and 3 F", "formula": "Ga₄₈F₁₄₄", "other_starts_relaxed_by_dft_lie_higher_by_eV": [0.28, 0.46], "bonded_neighbours_Å": {"F172": "Ga44 1.84, Ga48 1.94", "F184": "Ga48 1.74", "F177": "Ga15 1.74", "Ga44": "F173 1.83, F96 1.84, F172 1.84, F171 1.85, F175 1.85", "Ga29": "F78 1.83, F135 1.84, F116 1.84, F77 1.85, F97 1.85"}, "gap_eV": {"r²SCAN+rVV10": 4.49, "HSE06-D3(BJ)": 6.03}, "dipole_e_Å": 0.01, "positions_Å": "Ga29 -2.14 11.32 14.68; Ga44 1.17 7.77 14.68; F172 1.01 9.45 15.44; F177 -2.69 8.33 16.70; F184 1.10 11.87 16.70"}, {"state": "GaFBr₂", "formula": "GaBr₂F", "bonded_neighbours_Å": {"Ga1": "F2 1.73, Br4 2.23, Br3 2.23"}, "bader_charges_e": {"Ga1": 1.6, "F2": -0.7, "Br3": -0.45, "Br4": -0.45}, "homo_lumo_gap_eV": {"r²SCAN+rVV10": 5.08, "HSE06-D3(BJ)": 5.91}, "positions_Å": "Ga1 8.15 7.66 7.90; F2 8.40 9.36 7.74; Br3 6.86 6.66 6.38; Br4 9.14 6.63 9.62"}, {"state": "GaF₃", "formula": "GaF₃", "bonded_neighbours_Å": {"Ga1": "F4 1.72, F2 1.72, F3 1.72"}, "bader_charges_e": {"Ga1": 2.07, "F4": -0.69}}, {"state": "(GaFBr₂)₂", "formula": "Ga₂Br₄F₂", "bonded_neighbours_Å": {"Ga1": "F6 1.91, F2 1.91, Br4 2.24, Br3 2.24", "Ga5": "F2 1.91, F6 1.91, Br8 2.24, Br7 2.24"}, "bader_charges_e": {"Ga1": 1.67, "Ga5": 1.67, "F6": -0.75, "Br8": -0.46}}, {"state": "SiBr₄", "formula": "SiBr₄", "bonded_neighbours_Å": {"Si1": "Br4 2.19, Br3 2.19, Br5 2.19, Br2 2.19"}, "bader_charges_e": {"Si1": 2.72, "Br5": -0.68}}, {"state": "SiFBr₃", "formula": "SiBr₃F", "bonded_neighbours_Å": {"Si1": "F2 1.58, Br3 2.18, Br4 2.18, Br5 2.18"}, "bader_charges_e": {"Si1": 2.94, "F2": -0.86, "Br5": -0.69}}]}, "run_times": ["r²SCAN+rVV10 relaxation in our DFT code, with the learned potential PET-MAD choosing the steps, 15 runs (192 to 196 atoms): 108 to 380 s each on 16 vCPUs (AMD EPYC, Intel Xeon).", "r²SCAN+rVV10 single point in our DFT code, with a search for lower electronic states, 15 runs (192 to 196 atoms): 132 to 470 s each on 16 vCPUs (AMD EPYC, AMD EPYC 9755, Intel Xeon, Intel Xeon 6975P-C).", "search for low forms with the learned potential PET-MAD and D3(BJ), 8 runs (192 to 196 atoms): 2,138 to 5,739 s each on 16 vCPUs (AMD EPYC, Intel Xeon).", "rev-vdW-DF2 single point in our DFT code, with a search for lower electronic states, 5 runs (192 to 196 atoms): 91 to 165 s each on 16 vCPUs (AMD EPYC, AMD EPYC 9755, Intel Xeon).", "RPBE single point in our DFT code, with a search for lower electronic states, 5 runs (192 to 196 atoms): 83 to 146 s each on 16 vCPUs (AMD EPYC, Intel Xeon).", "HSE06-D3(BJ) single point in our DFT code, with a search for lower electronic states, 3 runs (192 to 196 atoms): 747 to 936 s each on 16 vCPUs (Intel Xeon).", "a run of our DFT code that needed more memory, 3 runs (192 to 196 atoms): 757 to 2,303 s each on 16 vCPUs (AMD EPYC, Intel Xeon).", "ωB97M-V single point in our DFT code, with a search for lower electronic states, 3 runs (192 to 196 atoms): 1,040 to 5,273 s each on 32 vCPUs (AMD EPYC, Intel Xeon).", "HSE06-D3(BJ) single point in our DFT code, with a search for lower electronic states, 2 runs (196 atoms): 23 to 33 s each on one H100.", "ωB97M-V single point in our DFT code, with a search for lower electronic states, 2 runs (196 atoms): 68 to 84 s each on one H100.", "search for a molecule's low forms with the learned potential OrbMol-v2, 7 runs (2 to 7 atoms): 9 to 21 s each on 8 vCPUs (AMD EPYC, Intel Xeon).", "r²SCAN+rVV10 relaxation of a molecule in our DFT code, with the learned potential OrbMol-v2 choosing the steps, 7 runs (2 to 8 atoms): 12 to 38 s each on 16 vCPUs (AMD EPYC).", "r²SCAN+rVV10 single point of a molecule in our DFT code, with a search for lower electronic states, 6 runs (2 to 5 atoms): 29 to 72 s each on 8 vCPUs (AMD EPYC, AMD EPYC 9755).", "rev-vdW-DF2 single point of a molecule in our DFT code, with a search for lower electronic states, 6 runs (2 to 5 atoms): 18 to 44 s each on 8 vCPUs (AMD EPYC, AMD EPYC 9755).", "RPBE single point of a molecule in our DFT code, with a search for lower electronic states, 6 runs (2 to 5 atoms): 9 to 24 s each on 8 vCPUs (AMD EPYC, AMD EPYC 9755).", "HSE06-D3(BJ) single point of a molecule in our DFT code, with a search for lower electronic states, 3 runs (2 to 4 atoms): 19 to 23 s each on 8 vCPUs (AMD EPYC).", "ωB97M-V single point of a molecule in our DFT code, with a search for lower electronic states, 3 runs (2 to 4 atoms): 59 to 66 s each on 8 vCPUs (AMD EPYC).", "HSE06-D3(BJ) single point of a molecule in our DFT code, with a search for lower electronic states, 2 runs (4 to 8 atoms): 27 to 53 s each on 16 vCPUs (Intel Xeon).", "ωB97M-V single point of a molecule in our DFT code, with a search for lower electronic states, 2 runs (4 to 8 atoms): 68 to 107 s each on 16 vCPUs (AMD EPYC, Intel Xeon).", "r²SCAN+rVV10 single point of a molecule in our DFT code, with a search for lower electronic states (8 atoms): 37 s on 16 vCPUs (AMD EPYC).", "rev-vdW-DF2 single point of a molecule in our DFT code, with a search for lower electronic states (8 atoms): 32 s on 16 vCPUs (AMD EPYC).", "RPBE single point of a molecule in our DFT code, with a search for lower electronic states (8 atoms): 15 s on 16 vCPUs (AMD EPYC).", "HSE06-D3(BJ) single point of a molecule in our DFT code, with a search for lower electronic states, 2 runs (5 atoms): 11 s each on one H200.", "ωB97M-V single point of a molecule in our DFT code, with a search for lower electronic states (5 atoms): 17 s on one H100.", "ωB97M-V single point of a molecule in our DFT code, with a search for lower electronic states (5 atoms): 17 s on one H200.", "r²SCAN+rVV10 single point of the bulk crystal in our DFT code, with a search for lower electronic states (8 atoms): 5 s on 16 vCPUs (AMD EPYC).", "rev-vdW-DF2 single point of the bulk crystal in our DFT code, with a search for lower electronic states (8 atoms): 5 s on 16 vCPUs (AMD EPYC).", "RPBE single point of the bulk crystal in our DFT code, with a search for lower electronic states (8 atoms): 4 s on 16 vCPUs (AMD EPYC).", "HSE06-D3(BJ) single point of the bulk crystal in our DFT code, with a search for lower electronic states (8 atoms): 56 s on 16 vCPUs (AMD EPYC).", "ωB97M-V single point of the bulk crystal in our DFT code, with a search for lower electronic states (8 atoms): 18 s on one H200."]}